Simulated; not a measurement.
{"series": "Sc(N(CH3)2)3* → Sc(CH3NCH2)(N(CH3)2)2* + H* on Al₃Sc(111)", "what_changes": "the layer that covers the face", "about": "These values are gathered from the members' own records, and the series may have further members that aren't given here. A pair of members is compared in the methods that have both. The methods disagree on it if two put it in opposite orders, each by more than any stated margin, and it's otherwise too close to tell if one is within that margin. Signs are counted likewise. A percentage is null where the mean size is within the margin. Agreement between methods doesn't show that they're right.", "quantities": [{"quantity": "the top above the free molecule, in eV", "methods_and_checks": ["Plane-wave PAW DFT. rev-vdW-DF2 made the structures and vibrations, from starts that learned potentials proposed, and r²SCAN+rVV10, optB88-vdW and RPBE are single points on those structures. optB88-vdW is close kin to rev-vdW-DF2, so their agreement shows little. RPBE has no dispersion, so it binds large fragments too weakly, to the slab and to each other. A star marks what is adsorbed. Energies are electronic, with no zero-point energy unless they say so. PET-MAD ran with D3 dispersion. A covered cell keeps its whole layer, and no barrier to getting through that is counted. Against 15 barriers of small molecules on Ru, Rh, Ir and NiAl, derived from measurements (three are those of functionals that match molecular beams, one of them RPBE), the mean absolute error was 0.41 eV (46% of the mean size) in rev-vdW-DF2, 0.50 (55%) in r²SCAN+rVV10, 0.35 (39%) in optB88-vdW and 0.16 (18%) in RPBE. On average rev-vdW-DF2 put the 7 from the gas 0.56 eV (77%) too low, the 5 splittings on the surface 0.29 eV (31%) too low and the 3 recombinations 0.28 eV (22%) too high. In rev-vdW-DF2, 29 differences between them of over 0.2 eV (0.87 on average) were 58% off, and 86% had the right sign. So rev-vdW-DF2 missed our pass mark (0.2 eV and 25%, with differences under 50% off and 85% right in sign). RPBE met it. Trends between faces are barely tested. No measured case had a halogen, a precursor or a large ligand, or was on Mo or a silicide. That check is of clean faces. Among spectators only two values were checked, water's binding among O on Ru and CO's barrier to burning among O on Rh (with 0.44 of a layer, against the measured 0.5), and the mean absolute error was 0.18 eV (20% of the mean size) in rev-vdW-DF2, 0.33 (37%) in r²SCAN+rVV10, 0.18 (21%) in optB88-vdW and 0.27 (30%) in RPBE. These are too few for a pass."], "members": [{"member": "none", "rev-vdW-DF2": -2.01, "r²SCAN+rVV10": -2.15, "optB88-vdW": -2.12, "RPBE": 0.16}, {"member": "CH3CH(CH2)CH3*, 7 in the cell, or 3.4 a nm² (CH3CH(CH2)CH3 is isobutyl, C4H9)", "rev-vdW-DF2": 0.7, "r²SCAN+rVV10": 0.38, "optB88-vdW": 0.45, "RPBE": 4.74}, {"member": "N(CH3)2*, 7 in the cell, or 3.4 a nm²", "note": "Its own record lists doubts. ", "rev-vdW-DF2": -0.36, "r²SCAN+rVV10": -0.54, "optB88-vdW": -0.67, "RPBE": 2.98}, {"member": "C2H5*, 11 in the cell, or 5.4 a nm²", "note": "Its own record lists doubts.", "rev-vdW-DF2": 0.33, "r²SCAN+rVV10": 0.25, "optB88-vdW": 0.04, "RPBE": 2.25}, {"member": "CH3*, 14 in the cell, or 6.9 a nm²", "rev-vdW-DF2": 0.08, "r²SCAN+rVV10": 0.09, "optB88-vdW": -0.17, "RPBE": 1.8}, {"member": "H*, 21 in the cell, or 10.3 a nm²", "note": "Its own record lists doubts.", "rev-vdW-DF2": -1.05, "r²SCAN+rVV10": -1.04, "optB88-vdW": -1.37, "RPBE": 1.11}, {"member": "Sc*, 21 in the cell, or 10.3 a nm²", "note": "Its own record lists doubts.", "rev-vdW-DF2": -4.12, "r²SCAN+rVV10": -4.43, "optB88-vdW": -4.24, "RPBE": -2.37}, {"member": "Al*, 31 in the cell, or 15.3 a nm²", "note": "On the lowest proposed path DFT couldn't converge this step's saddle, so the barrier is only an estimate, which may be too high or too low. Its own record lists doubts.", "rev-vdW-DF2": -3.27, "r²SCAN+rVV10": -3.18, "optB88-vdW": -3.57, "RPBE": -1.02}], "agreement": {"margin": 0.05, "all methods but RPBE": {"on_each_member's_sign": {"agree": 6, "disagree": 1, "too_close_to_tell": 1}, "on_each_pair's_order": {"agree": 28, "disagree": 0}}, "all methods": {"on_each_member's_sign": {"agree": 3, "disagree": 4, "too_close_to_tell": 1}, "on_each_pair's_order": {"agree": 26, "disagree": 2}}, "r²SCAN+rVV10 against rev-vdW-DF2": {"on_each_member's_sign": {"agree": 8, "disagree": 0}, "on_each_pair's_order": {"agree": 28, "disagree": 0}, "mean_difference": -0.115, "mean_absolute_difference_as_percent_of_the_mean_size": 9.6, "mean_absolute_difference_in_changes_between_members_as_percent_of_their_mean_size": 8.7}, "optB88-vdW against rev-vdW-DF2": {"on_each_member's_sign": {"agree": 6, "disagree": 1, "too_close_to_tell": 1}, "on_each_pair's_order": {"agree": 28, "disagree": 0}, "mean_difference": -0.244, "mean_absolute_difference_as_percent_of_the_mean_size": 16.4, "mean_absolute_difference_in_changes_between_members_as_percent_of_their_mean_size": 4.4}, "RPBE against rev-vdW-DF2": {"on_each_member's_sign": {"agree": 5, "disagree": 3}, "on_each_pair's_order": {"agree": 26, "disagree": 2}, "mean_difference": 2.42, "mean_absolute_difference_as_percent_of_the_mean_size": 162.3, "mean_absolute_difference_in_changes_between_members_as_percent_of_their_mean_size": 42.9}}}]}